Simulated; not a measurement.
{"formula": "LaPS", "space_group": "Pnma", "property": "point defect", "of": {"defect": "interstitial H"}, "method": {"name": "DD-RSH-CAM supercell at one k-point, with the atoms held where r²SCAN left them after a search in PBEsol, and corrected for its size", "program": "VASP 6.6.1, with our DFT code for the band gap and the permittivities, and pydefect 0.10.1 for the correction", "known_error": "Hydrogen's levels were 0.13 eV from measured ones on average in eight semiconductors."}, "notes": ["Charges from +1 to −1 were calculated, in a supercell of 96 atoms whose images lie 11.5 Å apart. There, at one mean-value k-point, away from Γ, VASP relaxed 15 defect structures with PBEsol, and then, with r²SCAN, the best at each charge that the defect held. A relaxation stops, often at its first step in the second functional, once it is predicted to gain under 4 meV more in the first or 8 meV in the second, and that gain is counted. One that runs out of steps may have up to 50 meV left. The size correction (after Kumagai and Oba) uses a static permittivity of 16.2 to 17.2 by axis.", "Only its likeliest places were calculated, so a lower one may have been missed. Only the nearest neighbours are listed, so longer bonds may be left out."], "caution": "Some of these results are doubtful; see the notes after them.", "structure": {"cell": {"a": 5.737, "b": 5.636, "c": 17.342}, "sites": [["La", "4c", 0.0163, 0.25, 0.1374], ["La", "4c", 0.483, 0.25, 0.8504], ["P", "8d", 0.1879, 0.0497, 0.503], ["S", "4c", 0.0144, 0.25, 0.311], ["S", "4c", 0.4876, 0.25, 0.6801]], "relaxed_in": "r²SCAN", "starting_structure": "a calculated one from the Materials Project"}, "values": {"host_band_gap_eV": 0.75, "stable_charges": [1, 0], "further_charges_may_be_stable": true, "transition_levels": [{"charges": "+1/0", "above_valence_band_eV": null, "below_conduction_band_eV": null}]}, "ground_state": {"method": "r²SCAN", "program": "our DFT code", "energy_above_hull_meV_per_atom": 0, "magnetic_order": "none"}, "notes_on_the_results": {"notes": ["VASP then ran DD-RSH-CAM on three of the defect's structures and on the perfect cell, with the atoms held. Those are the states that were stable in r²SCAN or might become so, and the hybrid hasn't tested any other charge. The valence-band top is the perfect cell's highest level, moved by r²SCAN's step from its k-point to the true top, and the gap of 0.8 eV is DD-RSH-CAM's by our DFT code. DD-RSH-CAM's share of exact exchange falls from 100% at short range to 11% at long range, which is the inverse of the crystal's electronic permittivity, and is half way between at 0.4 Å.", "As the Fermi level rises through the gap, the defect's charge goes from +1 to 0. (+1/0) isn't settled: at a charge of 0, not every starting structure settled in the search for a distortion that traps its electron. It isn't known whether the defect can turn negative.", "Counting from the valence-band top, the study from r²SCAN's energies, in HSE06's gap of 0.7 eV, has (+1/0) not settled.", "At a charge of +1, it has 1 P at 1.47 Å.", "In DD-RSH-CAM some of the charge is in a band at a charge of 0, so that state is left out.", "Much of the conduction-band bottom lies on La, whose 4f levels r²SCAN misplaces, so the defect's levels are less sure than usual.", "These further numbers aren't settled. A state at a charge of 0 isn't counted, since some of the charge is in a band. If it is counted, then by DD-RSH-CAM's own states, at +1, 0 and −1, (+1/0) lies 0.19 eV inside the conduction band. The energy of so spread an electron depends on the cell. At its one k-point, the perfect crystal's lowest empty level lies 0.46 eV above the conduction-band bottom, and the electron gains up to 0.15 eV by exchange with itself.", "The remaining notes are on the crystal's structure and ground state.", "Learned potentials relaxed some other structures of this formula and put them higher, and DFT didn't calculate them, so one may still be lower.", "In r²SCAN, a gap as narrow as this crystal's is often half the real one, or less."]}, "run_times": {"this_property": ["Our DFT code, r²SCAN DFPT permittivity and Born charges with their ground state (24 atoms, 50 k-points, further k-points of its own for the field's response): 2.2 min on 16 vCPUs (AMD EPYC).", "Our DFT code, RPA@r²SCAN dielectric matrix at one q-point with its ground state (24 atoms, 2 k-points, 2,339 empty bands, 100 eV screening cutoff): 4.1 min on 16 vCPUs (AMD EPYC).", "Our DFT code, DD-RSH-CAM single point (24 atoms, 18 k-points): 1.9 min on 32 vCPUs (AMD EPYC).", "Our DFT code, DD-RSH-CAM's screened stand-in single point with band energies (24 atoms, 18 k-points, bands at 5 k-points): 3.5 min on 32 vCPUs (AMD EPYC).", "Our DFT code, r²SCAN single point (24 atoms, 18 k-points): 19 s on 4 vCPUs (AMD EPYC).", "Our DFT code, HSE06 single point with band energies (24 atoms, 18 k-points, bands at 5 k-points): 3.4 min on 32 vCPUs (AMD EPYC).", "Our DFT code, r²SCAN single point with band energies (24 atoms, 36 k-points, bands at 4 k-points): 34 s on 4 vCPUs (AMD EPYC).", "Our DFT code, r²SCAN DFPT Γ-point phonons, permittivity and Born charges with their ground state (24 atoms, 50 k-points, further k-points of its own for the field's response): 3.5 min on 16 vCPUs (AMD EPYC).", "pydefect, finite-size charge corrections, 28 runs: 2 to 5 s each on 4 vCPUs, summing to 92 s.", "Its runs, timed or not, include those on the perfect crystal, and the semilocal search for the defect's structures."]}}